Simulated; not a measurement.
{"formula": "Y4MgCu3", "space_group": "Pmmm", "property": "Bader charges", "method": {"name": "r²SCAN, with Bader's analysis of the density", "program": "our DFT code", "known_error": "In our tests on over 100 crystals, our DFT code's and VASP's mean charges of an element differed by 0.01 e in the median, and by about 0.3 e at most, in perchlorates, where our DFT code's match a calculation with all the electrons."}, "notes": ["Sites are numbered by element in the order of the structure's list, and are given only where an element's atoms differ by 0.05 e or more.", "A Bader charge is not an oxidation state: in a salt it's usually smaller, and in an alloy it also counts how the atoms share the space.", "Our own script averages the atoms' charges, and gives any maximum of the density on a bond between two like atoms of a non-metal or metalloid to those atoms.", "Electrons between the atoms, as in an electride, count as an atom's unless the density has a maximum there."], "structure": {"cell": {"a": 3.55, "b": 5.034, "c": 9.958}, "sites": [["Y", "1a", 0, 0, 0], ["Y", "1c", 0, 0, 0.5], ["Y", "2r", 0, 0.5, 0.2665], ["Mg", "1f", 0.5, 0.5, 0], ["Cu", "1h", 0.5, 0.5, 0.5], ["Cu", "2s", 0.5, 0, 0.2399]], "relaxed_in": "r²SCAN", "starting_structure": "a calculated one from the Alexandria database"}, "values": {"mean_charges_e": {"Y": 1.37, "Mg": -0.11, "Cu": -1.79}, "charges_of_unlike_sites_e": {"Y1": 1.2, "Y2": 1.49, "Y3": 1.4, "Cu1": -1.63, "Cu2": -1.87}, "mean_basin_volumes_Å3": {"Y": 18.3, "Mg": 19.6, "Cu": 28.3}}, "ground_state": {"method": "r²SCAN", "program": "our DFT code", "energy_above_hull_meV_per_atom": 60, "magnetic_order": "none"}, "run_times": {"this_property": ["Our DFT code, r²SCAN single point with Bader charges (8 atoms, 512 k-points): 37 s on 4 vCPUs (AMD EPYC)."]}}